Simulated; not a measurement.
{"material": "amorphous Mo₅₇W₄₃", "nominal_atomic_percent": {"Mo": 57.0, "W": 43.0}, "how_its_cells_were_made": "The learned potential PET-MAD-S 1.6 cooled 6 melts of about 100 atoms (starting temperature 2600 to 2900 K) at 21 to 190 K/ps, with its pressure corrected to DFT's, to 45% of their starting temperature, and then to 300 K in a few ps. VASP, in r²SCAN at one k-point, without spin, then relaxed each glass's atoms and volume at 0 K. So fast a quench leaves more disorder than a real glass has, and the composition may really crystallise or unmix.", "cells": 6, "density": {"method": "The volume that VASP's r²SCAN gave after the learned potential's quench.", "known_error": "Against 31 measured amorphous metals it was 3% high on average, and its root-mean-square error in a change was 9%.", "g_per_cm3": 13.7}, "resistivity": {"method": "Calculated by the Kubo–Greenwood formula, in r²SCAN without spin, by our plane-wave PAW DFT code, at 500 eV on a shifted 3×3×3 mesh. The formula's delta function is broadened to a half-width of 0.1 eV at 1/e of its height. The cells' conductivities are averaged over the axes and then over the cells. The structure is VASP's relaxed one, with no thermal motion, so the temperature enters only by the Fermi function. Spin–orbit coupling, localisation beyond the cell, and a real sample's impurities, voids and surfaces are left out.", "known_error": "It narrowly missed our bar on 93 measured amorphous metals with under 40% of Mn, Fe and Co. It was about 10% low on average, and the root-mean-square error of the logarithm was 26% (32% among films), against 53% for one constant. By a split made afterwards, the 71 that are based on transition metals give 21% against 28%, with 83% of clearly different pairs in the right order, where our bar is 85%. All ten that measure over 300 µΩ cm came out at 0.4 to 0.7 of that. Only one of the 93 held nitrogen, and none was a boride or phosphide of an early transition metal.", "numerical_tests": "In tests on other cells, a 4×4×4 mesh moved seven resistivities by −2 to +7%. In PBEsol, 200 atoms moved three glasses' by about 1%, and raised a better conductor's by 19%. Our own sum on VASP's matrix elements agreed within 3% in three cells, in r²SCAN and PBEsol.", "cautions": ["Some of these results are doubtful; see the notes after them."], "at_300_k_microohm_cm": 114.0, "its_standard_error_over_the_cells": 2.0, "by_cell_microohm_cm": {"1": 109.0, "2": 113.0, "3": 121.0, "4": 109.0, "5": 118.0, "6": 115.0}, "at_other_broadenings_microohm_cm": {"0.05 eV": 115.0, "0.2 eV": 113.0, "0.4 eV": 110.0}, "notes_on_the_results": {"cautions": ["In cells 1 and 5, Bragg reflections are stronger than in most of our glasses, and such partial order can lower the resistivity.", "In cell 3, the program found no broadening at which the conductivity is level at 300 K.", "Among the checked alloys that were calculated at 100 to 200 µΩ cm, one constant did as well as this method (22%), so a small difference from another such alloy may not be real."]}}, "thermal_conductivity": {"method": "The electrons' part is from the same Kubo–Greenwood sums, in r²SCAN without spin, by our plane-wave PAW DFT code. The vibrations' part is by the harmonic theory of Allen and Feldman, in r²SCAN without spin, by our plane-wave PAW DFT code. That relaxed the atoms of cells 1 and 2 again, and found the force constants by perturbation theory, at 500 eV and Γ with the levels smeared by 0.2 eV. They were interpolated to 4×4×4 wavevectors, and the theory's delta function was given a standard deviation of 0.5 meV. The structure is frozen at every temperature. Anharmonicity and the long free paths of sound waves are left out.", "known_error": "It failed our check on 17 totals from laboratories, with a root-mean-square error of the logarithm of 44%, against 42% for a guess from one resistivity for all. Without one paper's three Fe–Sn films, whose values are indirect, those are 27 and 39%. By a split made afterwards, the seven non-magnetic ones, all bulk glasses of Zr or Pd, give 9 and 15%, but are too few to judge by. The electrons' part has the resistivity's error. In five non-magnetic glasses the vibrations' part was 0.4 to 0.8 of what the measured total leaves after the Wiedemann–Franz law. Only room temperature was compared.", "total_at_300_k_w_per_m_k": 7.13, "electrons_part_at_300_k_w_per_m_k": 6.49, "their_lorenz_number_v2_per_k2": 2.46e-08, "vibrations_part_at_300_k_w_per_m_k": 0.64, "total_by_temperature_w_per_m_k": {"100 K": 2.65, "150 K": 3.8, "200 K": 4.92, "250 K": 6.02, "300 K": 7.13, "400 K": 9.33, "500 K": 11.6, "600 K": 13.8}}, "thermopower": {"method": "The same Kubo–Greenwood sums, in r²SCAN without spin, by our plane-wave PAW DFT code.", "known_error": "It isn't converged in the mesh or the broadening, and halving or doubling that flipped its sign in about a third of 270 alloys. In three papers' nine glasses, eight of them based on Ca or Ga, its sign was right, and its root-mean-square error was 4 µV/K, against 6 for guessing zero. It didn't follow their changes with composition.", "at_300_k_microvolt_per_k": 0.0, "its_standard_error_over_the_cells": 2.0, "at_other_broadenings_microvolt_per_k": {"0.05 eV": 1.6, "0.2 eV": 0.5}}, "density_of_states": {"method": "Our sums over the same levels, in r²SCAN without spin, by our plane-wave PAW DFT code, each broadened by exp(−x²/s²) with s = 0.15 eV, and counting both spins.", "known_error": "It wasn't checked against measurements. A measured Sommerfeld coefficient is larger than the bare one, by the electrons' coupling to vibrations and spins.", "at_the_fermi_level_per_ev_and_atom": 0.77, "bare_sommerfeld_coefficient_mj_per_k2_and_mole_of_atoms": 1.8, "by_depth_below_the_fermi_level_per_ev_and_atom": {"0.5 eV": 0.88, "1 eV": 0.99, "1.5 eV": 1.07, "2 eV": 1.17, "2.5 eV": 1.33, "3 eV": 1.38, "3.5 eV": 1.09, "4 eV": 0.82, "4.5 eV": 1.0, "5 eV": 0.87, "5.5 eV": 0.47, "6 eV": 0.18, "6.5 eV": 0.12, "7 eV": 0.09, "7.5 eV": 0.06, "8 eV": 0.05}}, "thermodynamics": {"method": "Our harmonic sums over the modes of cells 1 and 2, in r²SCAN without spin, by our plane-wave PAW DFT code, at constant volume and with no part for electrons or spins.", "known_error": "They weren't checked against measurements. They leave out anharmonicity, expansion, the glass transition and the configurational entropy.", "heat_capacity_j_per_g_k": {"100 K": 0.125, "150 K": 0.154, "200 K": 0.167, "250 K": 0.173, "300 K": 0.177, "400 K": 0.181, "500 K": 0.183, "600 K": 0.184}, "vibrational_entropy_at_300_k_j_per_k_and_mole_of_atoms": 35.5, "zero_point_energy_mev_per_atom": 28.5}, "notes_on_the_results": {"remarks": ["5 of the 6 melts showed Bragg peaks at first, and ended amorphous only when cooled again, faster."]}, "run_times": ["r²SCAN ground state and Kubo–Greenwood sums in our DFT code, 6 runs (100 atoms): 273 to 337 s each on 16 vCPUs (AMD EPYC).", "r²SCAN relaxation, perturbation theory and Allen–Feldman sums in our DFT code, 2 runs (100 atoms): 829 to 863 s each on 16 vCPUs (AMD EPYC)."]}